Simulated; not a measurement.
{"formula": "Al2O3", "space_group": "R-3c", "property": "point defect", "of": {"defect": "Re on Al's site"}, "method": {"name": "HSE06 supercell at one k-point, with the atoms relaxed from where r²SCAN left them after a search in PBEsol, and corrected for its size, with r²SCAN's changes of energy in a larger supercell of 190 atoms", "program": "VASP 6.6.1, with our DFT code for the band gap and the permittivities, and pydefect 0.10.1 for the correction", "known_error": "Twelve levels of V to Ni in five semiconductors, none an oxide or halide, lay 0.2 eV too near the valence band on average and up to 0.75; those tests had no larger supercell, no relaxation in the hybrid and no 4d or 5d guest. This method failed a later check on impurities of many sorts, though it would have passed without the cases in Ge. It missed 11 of 52 measured levels, and we allowed at most a fifth. With each missed one put at a band edge, it was off by 17% of the gap on average, and a guess of mid-gap by 24%. That leaves out 54 more, which it hadn't settled or hadn't been run for. Of the 33 in hosts other than Ge it missed 2, and was off by 9%, against that guess's 24%."}, "notes": ["Charges from +4 to −2 were calculated, in a supercell of 80 atoms whose images lie 9.5 Å apart. There, at one mean-value k-point, away from Γ, VASP relaxed 33 defect structures with PBEsol, and then, with r²SCAN, the best at each charge that the defect held. A relaxation stops, often at its first step in the second functional, once it is predicted to gain under 4 meV more in the first or 8 meV in the second, and that gain is counted. One that runs out of steps may have up to 50 meV left. The size correction (after Kumagai and Oba) uses a static permittivity of 9.3 to 11.3 by axis.", "Spin–orbit coupling is left out, though it is strong in the 5d shell of Re, so any level or spin that involves that shell is less sure.", "The remaining notes are on the crystal's structure and ground state.", "The gap in r²SCAN is typically 20 to 30% too narrow, by our tests."], "caution": "Some of these results are doubtful; see the notes after them.", "values": {"stable_charges": null, "transition_levels": null}, "structure": {"cell": {"a": 4.759, "c": 12.995}, "sites": [["Al", "12c", 0, 0, 0.1481], ["O", "18e", 0.3064, 0, 0.25]], "relaxed_in": "r²SCAN", "starting_structure": "a measured one from the Crystallography Open Database"}, "ground_state": {"method": "r²SCAN", "program": "our DFT code", "energy_above_hull_meV_per_atom": 0, "magnetic_order": "none"}, "notes_on_the_results": {"notes": ["VASP then relaxed the perfect cell and seven of the defect's structures in HSE06, on the same lattice. The perfect cell's atoms hardly moved. The valence-band top is the perfect cell's highest level, moved by r²SCAN's step from its k-point to the true top, and the gap of 8.1 eV is HSE06's by our DFT code.", "With r²SCAN, VASP also relaxed the states that are stable or nearly so in a larger supercell, of 190 atoms whose images lie 12.7 Å apart, and corrected them likewise. That changed their energies by −0.10 eV at +4, −0.05 eV at +3, 0.00 eV at +2, +0.01 eV at +1, −0.04 eV at 0, −0.09 eV at −1 and −0.24 eV at −2. HSE06 wasn't run in that cell, and its energies at those charges are given the same changes. A still larger cell might move a level by up to as much again, either way.", "Its levels in HSE06 aren't settled, since not every run finished soundly.", "Counting from the valence-band top, the study from r²SCAN's energies, in the same gap, has (+4/+3) at 0.72 eV; (+3/+2) at 1.28 eV; (+2/+1) at 2.08 eV; (+1/0) at 4.81 eV; (0/−1) at 6.10 eV; (−1/−2) at 7.16 eV.", "These further numbers aren't settled. HSE06 has only a state at a charge of +4, and so no level.", "This defect has settled charges or levels only in r²SCAN, so no other functional confirms them.", "Across a series of dopants on Al's site in this crystal, r²SCAN, HSE06 and DD-RSH-CAM agree on the trend of the levels that all three give as values. Among 5 dopants, 13 pairs of those levels have the same charges and lie at least 5% of the gap apart in some functional, and all three put 13 of these pairs in the same order. That leaves out any level that one of them doesn't settle, on which they may agree less. On whether a dopant can turn positive, negative, both or neither anywhere in the gap, they agree for 6 of the 6 whose stable charges all three give."]}, "run_times": {"this_property": ["Our DFT code, r²SCAN single point (10 atoms, 100 k-points): 6 s on 4 vCPUs (Intel Xeon).", "Our DFT code, HSE06 single point with band energies (10 atoms, 4×4×4 k-mesh, bands at 1 k-point): 9 s on 16 vCPUs (AMD EPYC).", "Our DFT code, r²SCAN single point with band energies (10 atoms, 6×6×6 k-mesh, bands at 4 k-points): 5 s on 4 vCPUs (Intel Xeon).", "Our DFT code, r²SCAN DFPT Γ-point phonons, permittivity and Born charges with their ground state (10 atoms, 100 k-points, further k-points of its own for the field's response): 9 s on 16 vCPUs (AMD EPYC).", "pydefect, finite-size charge corrections, 38 runs: 1 to 4 s each on 4 vCPUs (AMD EPYC), summing to 88 s.", "Its runs, timed or not, include those on the perfect crystal, and the semilocal search for the defect's structures."]}}